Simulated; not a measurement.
{"formula": "Ba2TiS4", "space_group": "P2_1/c", "property": "spin–orbit splittings at the band edges", "method": {"name": "r²SCAN with spin–orbit coupling", "program": "dft", "known_error": "In our tests on 11 semiconductors with no atom heavier than tellurium, r²SCAN's split-off energies were typically 5% under the measured ones (in Carrier and Wei, arXiv:cond-mat/0403409), while its gaps are usually too narrow, and its spin splittings have had only one test against measurement (Sakano et al., arXiv:1205.3005)."}, "notes": ["The bands, and so the gap, were made self-consistent with spin–orbit coupling, with no atom moved.", "The crystal has an inversion, which with time reversal keeps every level twofold, so no band's spins are split.", "Coordinates of k are in the reciprocal axes of the conventional cell.", "The remaining notes are on the crystal's structure and ground state.", "The gap in r²SCAN+rVV10 is typically 20 to 30% too narrow, by our tests."], "structure": {"cell": {"a": 8.435, "b": 8.291, "c": 11.982, "beta": 113.19}, "sites": [["Ba", "4e", 0.0426, 0.2106, 0.3517], ["Ba", "4e", 0.4212, 0.1273, 0.1645], ["Ti", "4e", 0.2949, 0.692, 0.9898], ["S", "4e", 0.0934, 0.6152, 0.4375], ["S", "4e", 0.2413, 0.0037, 0.604], ["S", "4e", 0.2769, 0.5969, 0.8104], ["S", "4e", 0.4433, 0.1946, 0.9077]], "relaxed_in": "r²SCAN+rVV10", "starting_structure": "a calculated one from the Open Quantum Materials Database"}, "values": {"r²SCAN_gap_without_the_coupling_eV": 2.49, "r²SCAN_gap_with_the_coupling_eV": 2.48, "valence_top_at": "zone-boundary point k = (0, 0.5, 0.5)", "conduction_bottom_at": "Γ", "valence_spin_splitting_meV": 0, "valence_spin_splitting_coefficient_α_eV_Å": 0, "conduction_spin_splitting_meV": 0, "conduction_spin_splitting_coefficient_α_eV_Å": 0}, "ground_state": {"method": "r²SCAN+rVV10", "program": "dft", "energy_above_hull_meV_per_atom": 13, "magnetic_order": "none"}, "notes_on_the_results": {"notes": ["Without the coupling, neither edge is a threefold level that lies clear of the other bands, so no split-off energy is given.", "The remaining notes are on the crystal's structure and ground state.", "The crystal lies 13 meV per atom above another structure of this formula, a measured one (COD 1530516) in space group Pnma."]}, "run_times": {"this_property": ["r²SCAN single point (28 atoms, 12 k-points): 25 s on 4 vCPUs (Intel Xeon).", "r²SCAN single point (28 atoms, 60 k-points): 24 s on 16 vCPUs (Intel Xeon).", "r²SCAN single point with band energies, 3 runs (28 atoms, 12 k-points): from 12 s (bands at 16 k-points) to 47 s (bands at 60 k-points) on 16 vCPUs, summing to 85 s.", "r²SCAN+SOC single point with band energies (28 atoms, 12 k-points, with a search for the band edges over many further k-points): 26 s on 16 vCPUs (AMD EPYC).", "Together these used 38 vCPU-minutes."]}}